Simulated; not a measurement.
{"formula": "V5Ni", "space_group": "Cmmm", "property": "a calculation that gave no result", "of": {"calculation": "magnetocrystalline anisotropy", "settings": {"functional": "r2SCAN", "self-consistent": false}}, "method": {"name": "magnetocrystalline anisotropy, for the crystal as relaxed in r²SCAN", "program": "dft"}, "notes": ["The remaining notes are on the crystal's structure and ground state.", "r²SCAN can give a metal moments that are too large, or that the real one lacks, and can choose the wrong order."], "structure": {"cell": {"a": 4.12, "b": 8.945, "c": 4.16}, "sites": [["V", "2a", 0, 0, 0], ["V", "4i", 0, 0.333, 0], ["V", "4j", 0, 0.1656, 0.5], ["Ni", "2c", 0.5, 0, 0.5]], "relaxed_in": "r²SCAN", "starting_structure": "a calculated one from the Alexandria database"}, "ground_state": {"method": "r²SCAN", "program": "dft", "energy_above_hull_meV_per_atom": 47, "magnetic_order": "antiferromagnetic"}, "notes_on_the_results": {"notes": ["The anisotropy is not settled, since the spins' response to spin–orbit coupling comes out unstable. An unstable response may be the method's fault, or the calculated collinear order may be no minimum."]}, "run_times": {"this_calculation": ["r²SCAN single point with force-theorem magnetic anisotropy, stopped by an error, 3 runs (12 atoms, 324 k-points, spin-polarised): 22 s to 1.8 min each on 16 vCPUs, summing to 3.1 min."]}}